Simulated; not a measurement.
{"step": "SiBrN(CH3)2* → N(CH3)2* + SiBr*", "face": "C54-TiSi₂(111)", "about": "Part of a network of reactions for the thermal atomic layer deposition of TiSi2 on itself. The slab was cut from the crystal at rev-vdW-DF2's lattice (a = 4.805, b = 8.267, c = 8.541 Å), and is 6.9 Å thick, with its lowest 42% of atoms held and Si outermost. In rev-vdW-DF2 it had the lowest surface energy of 26 endings of 9 low-index faces that aren't polar, each in its smallest cell, at chemical potentials midway between those of the film's equilibria with its two neighbouring solids. In rev-vdW-DF2's tests of this slab with Cl, CO and an adatom, a finer k-mesh than the energies' moved an energy of adsorption by up to 0.01 eV (1.1%), a wider cell (where the site was the same) by 0.006 eV (0.5%), and more held layers by 0.04 eV (3.5%), where the percentages are of those energies' mean size. The film is taken to be this form of the crystal, though it may grow in another, or be amorphous.", "method": "Plane-wave PAW DFT in our DFT code. rev-vdW-DF2 made the structures and vibrations, from starts that learned potentials proposed, and r²SCAN+rVV10, optB88-vdW and RPBE are single points on those structures. optB88-vdW is close kin to rev-vdW-DF2, so their agreement shows little, and RPBE has no dispersion, so it binds large fragments too weakly. A star marks what is adsorbed. Each fragment is alone in its cell on a clean face, where a film that grows is crowded and rough. Energies are electronic, with no zero-point energy unless they say so. The slab is Ti24Si48, with its lowest 30 atoms held, in a cell of 1.36 nm² by 25 Å, with a dipole correction. Its k-mesh is 2×2 shifted for structures and 3×3 for energies, which are extrapolated from a Gaussian smearing of 0.2 eV. Each energy had a search for lower electronic states. rev-vdW-DF2's also tested for a magnet, and the other methods have spin only where it found one. Wavenumbers are with the slab held still, so by the reduced mass the stretch of a bond to one of its atoms is too low, by up to about half where that atom is much the lighter. Reactants and products are each at their lowest found, and apart, from runs that aren't among those timed here. Atoms count as bonded within 1.22 times the sum of their covalent radii plus 0.1 Å, and hollows of different stacking aren't told apart.", "search": "The learned potential PET-MAD began 18 scans and 40 guesses with the bonds half made, and refined the lowest, which it also tried at 24 other places. Another learned potential climbed from 32 copies of the lowest tops. DFT tried 2 of the lowest paths, and a lower one may exist. Moves between sites and conformers are taken to be faster than the step. One calculator jumped between all these structures, which is the likely cause of any warning on its trajectory's energy.", "known_errors": ["Against 15 barriers of small molecules on Ru, Rh, Ir and NiAl, derived from measurements (three are those of functionals that match molecular beams, one of them RPBE), the mean absolute error was 0.41 eV (46% of the mean size) in rev-vdW-DF2, 0.50 (55%) in r²SCAN+rVV10, 0.35 (39%) in optB88-vdW and 0.16 (18%) in RPBE. On average rev-vdW-DF2 put the 7 from the gas 0.56 eV (77%) too low, the 5 splittings on the surface 0.29 eV (31%) too low and the 3 recombinations 0.28 eV (22%) too high. In rev-vdW-DF2, 29 differences between them of over 0.2 eV (0.87 on average) were 58% off, and 86% had the right sign. So rev-vdW-DF2 missed our pass mark (0.2 eV and 25%, with differences under 50% off and 85% right in sign). RPBE met it. Trends between faces are barely tested. No measured case had a halogen, a precursor or a large ligand, or was on Mo or a silicide.", "A random 162 steps were searched again on PET-MAD alone, about three times as hard and from another seed. In rev-vdW-DF2 its top was over 0.1 eV lower (about 14% of a typical barrier) in 24, and that much higher in 11. Only 10 of the lower ones were converged saddles that lead to the products, and those were at most 0.5 eV lower.", "As a test of the program alone, VASP made r²SCAN+rVV10 single points on the same structures for 1099 steps of smaller fragments without spin. Its barriers differed from our DFT code's by a mean 0.004 eV (0.6% of their mean size), and by at most 0.03."], "outcome": "The top is a saddle that was converged on DFT's forces, with a negative curvature along its mode. DFT relaxations from its two sides gave the structures before and after it. Those could stop at 0.05 eV/Å, so either may be a shelf and no true minimum.", "top_above_the_reactants_eV": {"rev-vdW-DF2": 0.53, "r²SCAN+rVV10": 0.61, "optB88-vdW": 0.59, "RPBE": 0.57, "range": "0.08 eV, 14% of their mean size (0.08 eV without RPBE)"}, "reaction_energy_eV": {"rev-vdW-DF2": 0.13, "r²SCAN+rVV10": 0.16, "optB88-vdW": 0.23, "RPBE": 0.28, "range": "0.15 eV, 75% of their mean size (0.10 eV without RPBE)", "signs": "agree"}, "rates": {"about": "By transition-state theory, at kT/h over the highest in free energy of the top and the two sides, with no tunnelling, diffusion or count of equivalent paths. Where two fragments meet, a constant is per site, and is to be multiplied by both coverages. The adsorbate's atoms vibrate harmonically on a rigid slab, with imaginary modes and those under 50 cm⁻¹ raised to that, which understates the entropy of what is loosely bound.", "°C": [200, 300, 400], "forward": {"rev-vdW-DF2_zero_point_change_to_the_top_eV": -0.02, "rev-vdW-DF2_prefactor_over_the_top_at_300_°C_per_s": "2.7e+12", "log10_rate_constant_per_s": {"rev-vdW-DF2": [7.0, 8.0, 8.7], "r²SCAN+rVV10": [6.2, 7.3, 8.1], "optB88-vdW": [6.4, 7.5, 8.2], "RPBE": [6.6, 7.6, 8.4], "range": [0.8, 0.7, 0.6], "range_without_RPBE": [0.8, 0.7, 0.6]}}, "backward": {"rev-vdW-DF2_zero_point_change_to_the_top_eV": -0.01, "rev-vdW-DF2_prefactor_over_the_top_at_300_°C_per_s": "3.4e+12", "log10_rate_constant_per_s": {"rev-vdW-DF2": [8.4, 9.1, 9.7], "r²SCAN+rVV10": [7.9, 8.7, 9.3], "optB88-vdW": [8.8, 9.5, 10.0], "RPBE": [9.6, 10.1, 10.5], "range": [1.7, 1.4, 1.2], "range_without_RPBE": [0.9, 0.8, 0.7]}}}, "in_rev-vdW-DF2": {"apart": {"SiBrN(CH3)2*": "N to 1 Si; Si to 2 Si and 1 Ti", "N(CH3)2*": "N to 1 Si and 1 Ti", "SiBr*": "Si to 3 Si and 2 Ti"}, "along_the_path": {"before": {"eV_against_the_top_on_the_structures_mesh": 0.0, "parting_N5–Si10_Å": 2.07, "bonded": "N to 1 Si; Si to 3 Si and 2 Ti"}, "top": {"eV_against_the_top_on_the_structures_mesh": 0.0, "parting_N5–Si10_Å": 2.15, "bonded": "N to 1 Si; Si to 3 Si and 2 Ti"}, "after": {"eV_against_the_top_on_the_structures_mesh": -0.67, "parting_N5–Si10_Å": 3.38, "bonded": "N to 1 Si; Si to 3 Si and 2 Ti"}}, "at_the_top": {"bonds_to_the_slab_Å": {"N5–Si(s)": [1.86], "Si10–Si(s)": [2.38, 2.57, 2.85], "Si10–Ti(s)": [2.57, 2.89]}, "own_bonds_Å": {"C1–N5": 1.47, "N5–C6": 1.47, "N5–Si10": 2.15, "Si10–Br11": 2.3}, "bader_charge_e": -0.79, "bader_charges_e": {"C1": 0.29, "N5": -1.42, "C6": 0.3, "Si10": 0.54, "Br11": -0.63}, "work_function_eV": {"clean": 4.68, "with_it": 4.24}, "d_band_centre_of_the_bonded_atoms_when_clean_eV": 1.08, "largest_move_of_a_slab_atom_Å": 0.73, "wavenumbers_cm-1": "29i 38 77 85 123 137 188 197 218 232 274 299 363 417 504 881 1017 1067 1117 1128 1208 1379 1403 1420 1429 1438 1447 2912 2917 2982 2986 2998 3011", "structure_Å": "C1 0.00 0.00 2.73; H2 -0.24 0.62 3.61; H3 0.45 -0.95 3.06; H4 0.73 0.54 2.10; N5 -1.23 -0.26 1.95; C6 -2.25 -0.93 2.78; H7 -1.87 -1.90 3.14; H8 -3.15 -1.11 2.18; H9 -2.50 -0.29 3.64; Si10 -1.76 1.45 0.76; Br11 -2.43 2.66 2.60; Si(s) -1.06 -0.75 0.17; Ti(s) -2.75 2.28 -1.83; Ti(s) 0.15 1.44 -0.96; Si(s) -0.93 3.79 -0.64; Si(s) -3.49 0.07 -0.56"}}, "notes_on_the_results": {"doubts": ["The minimum just after the top lies 0.28 eV below the products apart, so the way back from there is that much higher."]}, "run_times": ["a search for a fragment's poses with the learned potential PET-MAD (83 atoms): 473 s on 16 vCPUs (AMD EPYC).", "a search for a step's saddles with the learned potential PET-MAD (83 atoms): 1,055 s on 16 vCPUs (AMD EPYC).", "rev-vdW-DF2 search for a saddle and its ends in our DFT code, with the learned potential PET-MAD choosing the steps (83 atoms): 497 s on 16 vCPUs (AMD EPYC).", "rev-vdW-DF2 relaxation of a slab in our DFT code (72 atoms): 25 s on 16 vCPUs (AMD EPYC).", "rev-vdW-DF2 single point on a slab in our DFT code, with a search for lower electronic states, 3 runs (72 to 83 atoms): 14 to 305 s each on 16 vCPUs (AMD EPYC).", "r²SCAN+rVV10 single point on a slab in our DFT code, with a search for lower electronic states, 2 runs (72 to 83 atoms): 85 to 199 s each on 16 vCPUs (AMD EPYC).", "optB88-vdW single point on a slab in our DFT code, with a search for lower electronic states, 2 runs (72 to 83 atoms): 27 to 41 s each on 16 vCPUs (AMD EPYC).", "RPBE single point on a slab in our DFT code, with a search for lower electronic states, 2 runs (72 to 83 atoms): 19 to 34 s each on 16 vCPUs (AMD EPYC, Intel Xeon).", "searches for saddles and their ends with a learned potential, and not DFT (83 atoms): 58 s on one shared H100.", "rev-vdW-DF2 force constants of an adsorbate by finite differences in our DFT code, 2 runs (83 atoms): 326 to 401 s each on 16 vCPUs (AMD EPYC)."]}